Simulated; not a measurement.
{"material": "amorphous InLaO₃ on 4H-SiC", "family": "amorphous insulators on GaN and silicon carbide", "design": {"channel": "4H-SiC", "host": "La", "guest": "In", "share": 0.5, "nitrogen": 0}, "what": "one periodic stack of amorphous InLaO₃ and 4H-SiC(0001), with two interfaces", "formula": "In19La19C120H24O69Si120", "method": "Quenched from the melt with the learned potential PET-MAD, and partly relaxed in r²SCAN with the channel's inner planes held. The barriers use this stack's line-up, HSE06 edges for the channel, and dielectric-dependent PBE0 edges for the vibrating glass. The channel is two mirrored halves, whose backs are capped with hydrogen and face each other across a gap.", "check_against_measurements": {"summary": "Barriers for holes were compared with 18 photoemission values from three groups, mostly of simple oxides on GaN. A change of insulator within one group's values was 0.63 eV off, against 1.03 eV for predicting no change, but among the metal oxides alone it was hardly better than predicting no change. Barriers for electrons failed the same check (1.6 eV off, no better than no change), and oxynitrides, the interface's own dipole and the other properties are unchecked.", "properties": {"barrier for holes": {"bar": "missed, with an error in a change of 0.63 eV, where 0.5 was allowed and predicting no change gives 1.03", "least_change_taken_as_resolved": "0.65 eV"}}, "failed": {"barrier for electrons": "an error in a change of 1.63 eV, against a bar of 0.50 and 1.60 for predicting no change"}}, "known_limit": "Against 12 measured cases on GaN and SiC, ten of this method's conduction edges were within about 0.8 eV, as often high as low. MgO's was about 3 eV too low, and that of an oxide of Al and Ti 1.5 eV too high. So a change in the barrier for electrons between insulators was no better than predicting none.", "caveats": ["By our own rule, a cell is partly crystallised if its cations' strongest Bragg peak is over half a perfect crystal's. Glassy ones have 0.15 to 0.4 of it, and some lie between.", "The hybrid's gaps of these glasses can miss those of real films by about 2 eV either way. Silica's is 9.9 eV against a measured 8.9 (Afanas'ev and Stesmans, 2000), and MgO's barriers on GaN are 2.3 eV for holes and 0.1 for electrons, against a measured 1.2 and 2.8 (Supardan and colleagues, 2019)."], "quench_ps": 13.8, "partly_crystallised": false, "strongest_bragg_peak_of_the_cations": 0.428, "barriers_ev": {"electrons": null, "holes": null}, "r2scan_gap_at_one_k_point_ev": 0.008, "largest_force_left_ev_angstrom": 0.114, "structure_from_learned_potential": {"lattice_angstrom": [[9.228, 5.328, 0.0], [-9.228, 5.328, 0.0], [0.0, 0.0, 46.191]], "sites_fractional": [["Si", 0.9984, 0.502, 0.5941], ["Si", 0.1684, 0.8345, 0.5934], ["Si", 0.9954, 0.0061, 0.5933], ["Si", 0.168, 0.3353, 0.5946], ["Si", 0.3323, 0.6657, 0.5943], ["Si", 0.3259, 0.1608, 0.5938], ["Si", 0.4999, 0.5012, 0.5929], ["Si", 0.6649, 0.8327, 0.5933], ["Si", 0.5032, 0.0036, 0.5938], ["Si", 0.6635, 0.3358, 0.595], ["Si", 0.8381, 0.675, 0.5935], ["Si", 0.8369, 0.1756, 0.593], ["C", 0.1665, 0.667, 0.58], ["C", 0.3349, 0.0001, 0.5795], ["C", 0.1649, 0.1686, 0.5795], ["C", 0.3339, 0.502, 0.5797], ["C", 0.4983, 0.8335, 0.58], ["C", 0.4959, 0.3312, 0.5803], ["C", 0.668, 0.6681, 0.5794], ["C", 0.8287, 0.0025, 0.5792], ["C", 0.6668, 0.1715, 0.5801], ["C", 0.8315, 0.5024, 0.5804], ["C", 0.0033, 0.8399, 0.5797], ["C", 0.0038, 0.3388, 0.5794], ["Si", 0.1667, 0.6664, 0.5392], ["Si", 0.3336, 1.0, 0.539], ["Si", 0.1663, 0.1672, 0.5391], ["Si", 0.333, 0.5003, 0.5391], ["Si", 0.4994, 0.8332, 0.5392], ["Si", 0.4992, 0.3326, 0.5394], ["Si", 0.667, 0.6669, 0.5389], ["Si", 0.8324, 0.0004, 0.5389], ["Si", 0.6665, 0.1677, 0.5393], ["Si", 0.8327, 0.5, 0.5394], ["Si", 0.0007, 0.8346, 0.5391], ["Si", 0.001, 0.3345, 0.5391], ["C", 0.1667, 0.5, 0.5253], ["C", 0.3333, 0.8333, 0.5253], ["C", 0.1667, 1.0, 0.5253], ["C", 0.3333, 0.3333, 0.5253], ["C", 0.5, 0.6667, 0.5253], ["C", 0.5, 0.1667, 0.5253], ["C", 0.6667, 0.5, 0.5253], ["C", 0.8333, 0.8333, 0.5253], ["C", 0.6667, 1.0, 0.5253], ["C", 0.8333, 0.3333, 0.5253], ["C", 0.0, 0.6667, 0.5253], ["C", 0.0, 0.1667, 0.5253], ["Si", 0.1667, 0.5, 0.4843], ["Si", 0.3333, 0.8333, 0.4843], ["Si", 0.1667, 1.0, 0.4843], ["Si", 0.3333, 0.3333, 0.4843], ["Si", 0.5, 0.6667, 0.4843], ["Si", 0.5, 0.1667, 0.4843], ["Si", 0.6667, 0.5, 0.4843], ["Si", 0.8333, 0.8333, 0.4843], ["Si", 0.6667, 1.0, 0.4843], ["Si", 0.8333, 0.3333, 0.4843], ["Si", 0.0, 0.6667, 0.4843], ["Si", 0.0, 0.1667, 0.4843], ["C", 0.1667, 0.6667, 0.4706], ["C", 0.3333, 0.0, 0.4706], ["C", 0.1667, 0.1667, 0.4706], ["C", 0.3333, 0.5, 0.4706], ["C", 0.5, 0.8333, 0.4706], ["C", 0.5, 0.3333, 0.4706], ["C", 0.6667, 0.6667, 0.4706], ["C", 0.8333, 0.0, 0.4706], ["C", 0.6667, 0.1667, 0.4706], ["C", 0.8333, 0.5, 0.4706], ["C", 0.0, 0.8333, 0.4706], ["C", 0.0, 0.3333, 0.4706], ["Si", 0.1667, 0.6667, 0.4297], ["Si", 0.3333, 0.0, 0.4297], ["Si", 0.1667, 0.1667, 0.4297], ["Si", 0.3333, 0.5, 0.4297], ["Si", 0.5, 0.8333, 0.4297], ["Si", 0.5, 0.3333, 0.4297], ["Si", 0.6667, 0.6667, 0.4297], ["Si", 0.8333, 0.0, 0.4297], ["Si", 0.6667, 0.1667, 0.4297], ["Si", 0.8333, 0.5, 0.4297], ["Si", 0.0, 0.8333, 0.4297], ["Si", 0.0, 0.3333, 0.4297], ["C", 1.0, 0.5, 0.4162], ["C", 0.1667, 0.8333, 0.4162], ["C", 0.0, 0.0, 0.4162], ["C", 0.1667, 0.3333, 0.4162], ["C", 0.3333, 0.6667, 0.4162], ["C", 0.3333, 0.1667, 0.4162], ["C", 0.5, 0.5, 0.4162], ["C", 0.6667, 0.8333, 0.4162], ["C", 0.5, 1.0, 0.4162], ["C", 0.6667, 0.3333, 0.4162], ["C", 0.8333, 0.6667, 0.4162], ["C", 0.8333, 0.1667, 0.4162], ["Si", 1.0, 0.5, 0.3752], ["Si", 0.1667, 0.8333, 0.3752], ["Si", 0.0, 0.0, 0.3752], ["Si", 0.1667, 0.3333, 0.3752], ["Si", 0.3333, 0.6667, 0.3752], ["Si", 0.3333, 0.1667, 0.3752], ["Si", 0.5, 0.5, 0.3752], ["Si", 0.6667, 0.8333, 0.3752], ["Si", 0.5, 1.0, 0.3752], ["Si", 0.6667, 0.3333, 0.3752], ["Si", 0.8333, 0.6667, 0.3752], ["Si", 0.8333, 0.1667, 0.3752], ["C", 0.1667, 0.6667, 0.3616], ["C", 0.3333, 0.0, 0.3616], ["C", 0.1667, 0.1667, 0.3616], ["C", 0.3333, 0.5, 0.3616], ["C", 0.5, 0.8333, 0.3616], ["C", 0.5, 0.3333, 0.3616], ["C", 0.6667, 0.6667, 0.3616], ["C", 0.8333, 0.0, 0.3616], ["C", 0.6667, 0.1667, 0.3616], ["C", 0.8333, 0.5, 0.3616], ["C", 0.0, 0.8333, 0.3616], ["C", 0.0, 0.3333, 0.3616], ["H", 0.1667, 0.6667, 0.3384], ["H", 0.3333, 0.0, 0.3384], ["H", 0.1667, 0.1667, 0.3384], ["H", 0.3333, 0.5, 0.3384], ["H", 0.5, 0.8333, 0.3384], ["H", 0.5, 0.3333, 0.3384], ["H", 0.6667, 0.6667, 0.3384], ["H", 0.8333, 0.0, 0.3384], ["H", 0.6667, 0.1667, 0.3384], ["H", 0.8333, 0.5, 0.3384], ["H", 0.0, 0.8333, 0.3384], ["H", 0.0, 0.3333, 0.3384], ["Si", 0.9953, 0.4979, 0.9988], ["Si", 0.1606, 0.8316, 0.9988], ["Si", 0.997, 0.001, 0.9972], ["Si", 0.1647, 0.339, 0.9994], ["Si", 0.334, 0.6676, 0.0005], ["Si", 0.3307, 0.164, 0.9986], ["Si", 0.4969, 0.4935, 0.9996], ["Si", 0.6674, 0.8318, 0.0012], ["Si", 0.5062, 0.9991, 0.9999], ["Si", 0.66, 0.3267, 0.0001], ["Si", 0.8298, 0.6617, 0.9982], ["Si", 0.8343, 0.1693, 0.0007], ["C", 0.1637, 0.665, 0.0125], ["C", 0.3332, 0.9974, 0.0124], ["C", 0.1643, 0.168, 0.012], ["C", 0.3331, 0.5004, 0.0137], ["C", 0.5002, 0.8315, 0.0143], ["C", 0.4955, 0.3287, 0.0139], ["C", 0.6647, 0.6625, 0.0133], ["C", 0.8332, 0.0004, 0.0136], ["C", 0.6665, 0.1655, 0.0146], ["C", 0.83, 0.4967, 0.013], ["C", 0.9952, 0.8327, 0.0125], ["C", 0.9997, 0.3363, 0.014], ["Si", 0.1658, 0.6662, 0.0539], ["Si", 0.3334, 0.9997, 0.0537], ["Si", 0.166, 0.1667, 0.0535], ["Si", 0.3333, 0.4999, 0.0544], ["Si", 0.5, 0.8331, 0.0547], ["Si", 0.4989, 0.3323, 0.0543], ["Si", 0.6666, 0.6657, 0.0541], ["Si", 0.8339, 0.0001, 0.0542], ["Si", 0.6665, 0.1664, 0.0547], ["Si", 0.833, 0.4996, 0.054], ["Si", 0.9989, 0.8335, 0.0536], ["Si", 0.0001, 0.3342, 0.0545], ["C", 0.1667, 0.5, 0.068], ["C", 0.3333, 0.8333, 0.068], ["C", 0.1667, 1.0, 0.068], ["C", 0.3333, 0.3333, 0.068], ["C", 0.5, 0.6667, 0.068], ["C", 0.5, 0.1667, 0.068], ["C", 0.6667, 0.5, 0.068], ["C", 0.8333, 0.8333, 0.068], ["C", 0.6667, 1.0, 0.068], ["C", 0.8333, 0.3333, 0.068], ["C", 0.0, 0.6667, 0.068], ["C", 0.0, 0.1667, 0.068], ["Si", 0.1667, 0.5, 0.109], ["Si", 0.3333, 0.8333, 0.109], ["Si", 0.1667, 1.0, 0.109], ["Si", 0.3333, 0.3333, 0.109], ["Si", 0.5, 0.6667, 0.109], ["Si", 0.5, 0.1667, 0.109], ["Si", 0.6667, 0.5, 0.109], ["Si", 0.8333, 0.8333, 0.109], ["Si", 0.6667, 1.0, 0.109], ["Si", 0.8333, 0.3333, 0.109], ["Si", 0.0, 0.6667, 0.109], ["Si", 0.0, 0.1667, 0.109], ["C", 0.1667, 0.6667, 0.1227], ["C", 0.3333, 0.0, 0.1227], ["C", 0.1667, 0.1667, 0.1227], ["C", 0.3333, 0.5, 0.1227], ["C", 0.5, 0.8333, 0.1227], ["C", 0.5, 0.3333, 0.1227], ["C", 0.6667, 0.6667, 0.1227], ["C", 0.8333, 0.0, 0.1227], ["C", 0.6667, 0.1667, 0.1227], ["C", 0.8333, 0.5, 0.1227], ["C", 0.0, 0.8333, 0.1227], ["C", 0.0, 0.3333, 0.1227], ["Si", 0.1667, 0.6667, 0.1635], ["Si", 0.3333, 0.0, 0.1635], ["Si", 0.1667, 0.1667, 0.1635], ["Si", 0.3333, 0.5, 0.1635], ["Si", 0.5, 0.8333, 0.1635], ["Si", 0.5, 0.3333, 0.1635], ["Si", 0.6667, 0.6667, 0.1635], ["Si", 0.8333, 0.0, 0.1635], ["Si", 0.6667, 0.1667, 0.1635], ["Si", 0.8333, 0.5, 0.1635], ["Si", 0.0, 0.8333, 0.1635], ["Si", 0.0, 0.3333, 0.1635], ["C", 1.0, 0.5, 0.177], ["C", 0.1667, 0.8333, 0.177], ["C", 0.0, 0.0, 0.177], ["C", 0.1667, 0.3333, 0.177], ["C", 0.3333, 0.6667, 0.177], ["C", 0.3333, 0.1667, 0.177], ["C", 0.5, 0.5, 0.177], ["C", 0.6667, 0.8333, 0.177], ["C", 0.5, 1.0, 0.177], ["C", 0.6667, 0.3333, 0.177], ["C", 0.8333, 0.6667, 0.177], ["C", 0.8333, 0.1667, 0.177], ["Si", 1.0, 0.5, 0.218], ["Si", 0.1667, 0.8333, 0.218], ["Si", 0.0, 0.0, 0.218], ["Si", 0.1667, 0.3333, 0.218], ["Si", 0.3333, 0.6667, 0.218], ["Si", 0.3333, 0.1667, 0.218], ["Si", 0.5, 0.5, 0.218], ["Si", 0.6667, 0.8333, 0.218], ["Si", 0.5, 1.0, 0.218], ["Si", 0.6667, 0.3333, 0.218], ["Si", 0.8333, 0.6667, 0.218], ["Si", 0.8333, 0.1667, 0.218], ["C", 0.1667, 0.6667, 0.2317], ["C", 0.3333, 0.0, 0.2317], ["C", 0.1667, 0.1667, 0.2317], ["C", 0.3333, 0.5, 0.2317], ["C", 0.5, 0.8333, 0.2317], ["C", 0.5, 0.3333, 0.2317], ["C", 0.6667, 0.6667, 0.2317], ["C", 0.8333, 0.0, 0.2317], ["C", 0.6667, 0.1667, 0.2317], ["C", 0.8333, 0.5, 0.2317], ["C", 0.0, 0.8333, 0.2317], ["C", 0.0, 0.3333, 0.2317], ["H", 0.1667, 0.6667, 0.2549], ["H", 0.3333, 0.0, 0.2549], ["H", 0.1667, 0.1667, 0.2549], ["H", 0.3333, 0.5, 0.2549], ["H", 0.5, 0.8333, 0.2549], ["H", 0.5, 0.3333, 0.2549], ["H", 0.6667, 0.6667, 0.2549], ["H", 0.8333, 0.0, 0.2549], ["H", 0.6667, 0.1667, 0.2549], ["H", 0.8333, 0.5, 0.2549], ["H", 0.0, 0.8333, 0.2549], ["H", 0.0, 0.3333, 0.2549], ["O", 0.2331, 0.7384, 0.9143], ["O", 0.1493, 0.8298, 0.9639], ["O", 0.1749, 0.784, 0.847], ["O", 0.3828, 0.3848, 0.8227], ["In", 0.1554, 0.4489, 0.7595], ["In", 0.561, 0.3566, 0.8156], ["O", 0.8257, 0.647, 0.9629], ["In", 0.2172, 0.2283, 0.7964], ["La", 0.9224, 0.5909, 0.8597], ["O", 0.4864, 0.1494, 0.8314], ["O", 0.3396, 0.5176, 0.9105], ["In", 0.3512, 0.8432, 0.6539], ["O", 0.055, 0.471, 0.8902], ["O", 0.9222, 0.8112, 0.7923], ["O", 0.9398, 0.8245, 0.8677], ["O", 0.848, 0.1969, 0.6274], ["O", 0.9304, 0.3001, 0.7523], ["O", 0.6763, 0.3001, 0.7821], ["La", 0.0056, 0.1378, 0.7202], ["O", 0.5062, 0.8217, 0.6812], ["La", 0.1617, 0.827, 0.7976], ["O", 0.4886, 0.481, 0.9645], ["O", 0.1082, 0.0578, 0.8255], ["La", 0.2861, 0.6736, 0.8732], ["O", 0.7984, 0.3227, 0.8512], ["O", 0.9662, 0.557, 0.8037], ["O", 0.332, 0.6622, 0.6303], ["O", 0.9659, 0.1321, 0.9052], ["O", 0.4979, 0.9638, 0.8763], ["La", 0.3398, 0.9657, 0.9354], ["O", 0.4456, 0.8865, 0.8031], ["In", 0.5927, 0.1982, 0.8743], ["O", 0.1755, 0.3419, 0.6295], ["O", 0.1793, 0.5619, 0.7202], ["In", 0.5828, 0.9136, 0.8387], ["O", 0.9922, 0.5062, 0.6293], ["O", 0.369, 0.4867, 0.6864], ["O", 0.6421, 0.7384, 0.738], ["O", 0.7895, 0.5564, 0.9032], ["O", 0.8625, 0.9409, 0.6889], ["In", 0.5248, 0.6558, 0.6591], ["La", 0.74, 0.0269, 0.6607], ["La", 0.2333, 0.0229, 0.8631], ["O", 0.5006, 0.5011, 0.6279], ["O", 0.7394, 0.2391, 0.9092], ["La", 0.4748, 0.4723, 0.7331], ["O", 0.6431, 0.3098, 0.9655], ["O", 0.6802, 0.8188, 0.8095], ["O", 0.5322, 0.0499, 0.7399], ["O", 0.1957, 0.1429, 0.6907], ["O", 0.1764, 0.833, 0.6286], ["O", 0.6931, 0.5342, 0.8411], ["In", 0.8849, 0.9118, 0.8342], ["O", 0.2266, 0.8099, 0.7516], ["O", 0.856, 0.6949, 0.6284], ["La", 0.5574, 0.5315, 0.8814], ["O", 0.2247, 0.2863, 0.7505], ["La", 0.8771, 0.2849, 0.8048], ["In", 0.1655, 0.5364, 0.9356], ["O", 0.9277, 0.5135, 0.6878], ["La", 0.3017, 0.0533, 0.7267], ["In", 0.7942, 0.4359, 0.9374], ["O", 0.4404, 0.2572, 0.8871], ["In", 0.4864, 0.6057, 0.8063], ["La", 0.7532, 0.3142, 0.7255], ["In", 0.7945, 0.9091, 0.7703], ["La", 0.0693, 0.9326, 0.6613], ["O", 0.3409, 0.6727, 0.9647], ["O", 0.8423, 0.1801, 0.9661], ["In", 0.8019, 0.7414, 0.7115], ["O", 0.5257, 0.9953, 0.965], ["O", 0.6545, 0.343, 0.6307], ["In", 0.0677, 0.6806, 0.7188], ["O", 0.9884, 0.4963, 0.9623], ["O", 0.5138, 0.0058, 0.6292], ["O", 0.2563, 0.8639, 0.6906], ["O", 0.3084, 0.0931, 0.7788], ["O", 0.3227, 0.1555, 0.9633], ["O", 0.5923, 0.5114, 0.7812], ["O", 0.0255, 0.855, 0.7163], ["La", 0.4148, 0.3105, 0.6634], ["O", 0.1635, 0.0006, 0.9095], ["La", 0.734, 0.0249, 0.9321], ["In", 0.9098, 0.2534, 0.8801], ["La", 0.9189, 0.8169, 0.9245], ["In", 0.5027, 0.0834, 0.785], ["La", 0.4295, 0.7929, 0.7321], ["O", 0.6583, 0.8239, 0.6285], ["La", 0.2009, 0.2229, 0.9301], ["O", 0.4813, 0.679, 0.8487], ["O", 0.9791, 0.0133, 0.6277], ["O", 0.6622, 0.7525, 0.9094], ["La", 0.097, 0.4312, 0.6661], ["O", 0.5076, 0.2883, 0.7119], ["O", 0.8973, 0.2302, 0.6921], ["In", 0.8104, 0.5206, 0.6536], ["O", 0.9924, 0.0057, 0.9617], ["O", 0.6695, 0.8304, 0.9659], ["O", 0.1632, 0.3595, 0.964], ["O", 0.8345, 0.5707, 0.7379], ["In", 0.8142, 0.5906, 0.7822], ["O", 0.1143, 0.355, 0.8016], ["O", 0.3761, 0.5982, 0.7679], ["In", 0.5068, 0.6531, 0.9421], ["O", 0.6729, 0.5876, 0.6804], ["O", 0.3058, 0.1388, 0.6286], ["O", 0.8127, 0.0682, 0.8425]]}, "structure_after_r2scan": {"lattice_angstrom": [[9.228, 5.328, 0.0], [-9.228, 5.328, 0.0], [0.0, 0.0, 46.191]], "sites_fractional": [["Si", 0.0011, 0.5015, 0.5939], ["Si", 0.1719, 0.8335, 0.5936], ["Si", 0.9961, 0.005, 0.5937], ["Si", 0.1699, 0.3341, 0.5945], ["Si", 0.3337, 0.6637, 0.5943], ["Si", 0.3273, 0.1598, 0.5939], ["Si", 0.5017, 0.5, 0.593], ["Si", 0.6657, 0.8305, 0.5931], ["Si", 0.5063, 0.0038, 0.594], ["Si", 0.6652, 0.3351, 0.5951], ["Si", 0.8402, 0.6745, 0.5938], ["Si", 0.8385, 0.1763, 0.5931], ["C", 0.1677, 0.6654, 0.5799], ["C", 0.3365, 0.9991, 0.5796], ["C", 0.1647, 0.1663, 0.5796], ["C", 0.3348, 0.5, 0.5797], ["C", 0.4986, 0.8319, 0.5801], ["C", 0.4963, 0.3293, 0.5804], ["C", 0.6691, 0.666, 0.5794], ["C", 0.829, 0.0012, 0.5795], ["C", 0.6679, 0.1707, 0.5799], ["C", 0.8326, 0.5012, 0.5805], ["C", 0.0048, 0.8389, 0.5801], ["C", 0.0048, 0.3375, 0.5793], ["Si", 0.1674, 0.6666, 0.5392], ["Si", 0.3344, 0.0002, 0.5391], ["Si", 0.1667, 0.1671, 0.5391], ["Si", 0.3336, 0.5004, 0.5391], ["Si", 0.4997, 0.8333, 0.5392], ["Si", 0.4996, 0.3325, 0.5394], ["Si", 0.6676, 0.6669, 0.5389], ["Si", 0.8328, 0.0006, 0.539], ["Si", 0.6671, 0.1679, 0.5392], ["Si", 0.8332, 0.5003, 0.5395], ["Si", 0.0016, 0.835, 0.5393], ["Si", 0.0017, 0.3347, 0.539], ["C", 0.1667, 0.5, 0.5253], ["C", 0.3333, 0.8333, 0.5253], ["C", 0.1667, 1.0, 0.5253], ["C", 0.3333, 0.3333, 0.5253], ["C", 0.5, 0.6667, 0.5253], ["C", 0.5, 0.1667, 0.5253], ["C", 0.6667, 0.5, 0.5253], ["C", 0.8333, 0.8333, 0.5253], ["C", 0.6667, 1.0, 0.5253], ["C", 0.8333, 0.3333, 0.5253], ["C", 0.0, 0.6667, 0.5253], ["C", 0.0, 0.1667, 0.5253], ["Si", 0.1667, 0.5, 0.4843], ["Si", 0.3333, 0.8333, 0.4843], ["Si", 0.1667, 1.0, 0.4843], ["Si", 0.3333, 0.3333, 0.4843], ["Si", 0.5, 0.6667, 0.4843], ["Si", 0.5, 0.1667, 0.4843], ["Si", 0.6667, 0.5, 0.4843], ["Si", 0.8333, 0.8333, 0.4843], ["Si", 0.6667, 1.0, 0.4843], ["Si", 0.8333, 0.3333, 0.4843], ["Si", 0.0, 0.6667, 0.4843], ["Si", 0.0, 0.1667, 0.4843], ["C", 0.1667, 0.6667, 0.4706], ["C", 0.3333, 0.0, 0.4706], ["C", 0.1667, 0.1667, 0.4706], ["C", 0.3333, 0.5, 0.4706], ["C", 0.5, 0.8333, 0.4706], ["C", 0.5, 0.3333, 0.4706], ["C", 0.6667, 0.6667, 0.4706], ["C", 0.8333, 0.0, 0.4706], ["C", 0.6667, 0.1667, 0.4706], ["C", 0.8333, 0.5, 0.4706], ["C", 0.0, 0.8333, 0.4706], ["C", 0.0, 0.3333, 0.4706], ["Si", 0.1667, 0.6667, 0.4297], ["Si", 0.3333, 0.0, 0.4297], ["Si", 0.1667, 0.1667, 0.4297], ["Si", 0.3333, 0.5, 0.4297], ["Si", 0.5, 0.8333, 0.4297], ["Si", 0.5, 0.3333, 0.4297], ["Si", 0.6667, 0.6667, 0.4297], ["Si", 0.8333, 0.0, 0.4297], ["Si", 0.6667, 0.1667, 0.4297], ["Si", 0.8333, 0.5, 0.4297], ["Si", 0.0, 0.8333, 0.4297], ["Si", 0.0, 0.3333, 0.4297], ["C", 1.0, 0.5, 0.4162], ["C", 0.1667, 0.8333, 0.4162], ["C", 0.0, 0.0, 0.4162], ["C", 0.1667, 0.3333, 0.4162], ["C", 0.3333, 0.6667, 0.4162], ["C", 0.3333, 0.1667, 0.4162], ["C", 0.5, 0.5, 0.4162], ["C", 0.6667, 0.8333, 0.4162], ["C", 0.5, 1.0, 0.4162], ["C", 0.6667, 0.3333, 0.4162], ["C", 0.8333, 0.6667, 0.4162], ["C", 0.8333, 0.1667, 0.4162], ["Si", 1.0, 0.5, 0.3752], ["Si", 0.1667, 0.8333, 0.3752], ["Si", 0.0, 0.0, 0.3752], ["Si", 0.1667, 0.3333, 0.3752], ["Si", 0.3333, 0.6667, 0.3752], ["Si", 0.3333, 0.1667, 0.3752], ["Si", 0.5, 0.5, 0.3752], ["Si", 0.6667, 0.8333, 0.3752], ["Si", 0.5, 1.0, 0.3752], ["Si", 0.6667, 0.3333, 0.3752], ["Si", 0.8333, 0.6667, 0.3752], ["Si", 0.8333, 0.1667, 0.3752], ["C", 0.1667, 0.6667, 0.3616], ["C", 0.3333, 0.0, 0.3616], ["C", 0.1667, 0.1667, 0.3616], ["C", 0.3333, 0.5, 0.3616], ["C", 0.5, 0.8333, 0.3616], ["C", 0.5, 0.3333, 0.3616], ["C", 0.6667, 0.6667, 0.3616], ["C", 0.8333, 0.0, 0.3616], ["C", 0.6667, 0.1667, 0.3616], ["C", 0.8333, 0.5, 0.3616], ["C", 0.0, 0.8333, 0.3616], ["C", 0.0, 0.3333, 0.3616], ["H", 0.1667, 0.6667, 0.3384], ["H", 0.3333, 0.0, 0.3384], ["H", 0.1667, 0.1667, 0.3384], ["H", 0.3333, 0.5, 0.3384], ["H", 0.5, 0.8333, 0.3384], ["H", 0.5, 0.3333, 0.3384], ["H", 0.6667, 0.6667, 0.3384], ["H", 0.8333, 0.0, 0.3384], ["H", 0.6667, 0.1667, 0.3384], ["H", 0.8333, 0.5, 0.3384], ["H", 0.0, 0.8333, 0.3384], ["H", 0.0, 0.3333, 0.3384], ["Si", 0.998, 0.499, 0.9988], ["Si", 0.1637, 0.8325, 0.9987], ["Si", 0.9993, 0.0016, 0.9972], ["Si", 0.1662, 0.3389, 0.9994], ["Si", 0.3361, 0.6675, 0.0005], ["Si", 0.3323, 0.1656, 0.9988], ["Si", 0.4993, 0.4948, 0.9998], ["Si", 0.6688, 0.8331, 0.0008], ["Si", 0.5066, 0.9998, 0.9999], ["Si", 0.6626, 0.3286, 1.0], ["Si", 0.8322, 0.6636, 0.9979], ["Si", 0.8355, 0.1696, 0.0003], ["C", 0.1651, 0.6649, 0.0127], ["C", 0.3338, 0.9978, 0.0126], ["C", 0.1647, 0.1677, 0.0123], ["C", 0.3335, 0.4995, 0.014], ["C", 0.5007, 0.8317, 0.0144], ["C", 0.4966, 0.3288, 0.0141], ["C", 0.666, 0.6633, 0.0133], ["C", 0.8339, 1.0, 0.0136], ["C", 0.6669, 0.1653, 0.0146], ["C", 0.8313, 0.4972, 0.013], ["C", 0.9966, 0.8324, 0.0126], ["C", 0.9999, 0.3354, 0.0139], ["Si", 0.1665, 0.6665, 0.0539], ["Si", 0.334, 0.0001, 0.0537], ["Si", 0.1665, 0.1672, 0.0535], ["Si", 0.3339, 0.5001, 0.0544], ["Si", 0.5006, 0.8335, 0.0546], ["Si", 0.4996, 0.3327, 0.0544], ["Si", 0.6672, 0.6664, 0.054], ["Si", 0.8344, 0.0005, 0.0541], ["Si", 0.6671, 0.1669, 0.0546], ["Si", 0.8336, 0.5001, 0.0539], ["Si", 0.9995, 0.8338, 0.0535], ["Si", 0.0005, 0.3344, 0.0543], ["C", 0.1667, 0.5, 0.068], ["C", 0.3333, 0.8333, 0.068], ["C", 0.1667, 1.0, 0.068], ["C", 0.3333, 0.3333, 0.068], ["C", 0.5, 0.6667, 0.068], ["C", 0.5, 0.1667, 0.068], ["C", 0.6667, 0.5, 0.068], ["C", 0.8333, 0.8333, 0.068], ["C", 0.6667, 1.0, 0.068], ["C", 0.8333, 0.3333, 0.068], ["C", 0.0, 0.6667, 0.068], ["C", 0.0, 0.1667, 0.068], ["Si", 0.1667, 0.5, 0.109], ["Si", 0.3333, 0.8333, 0.109], ["Si", 0.1667, 1.0, 0.109], ["Si", 0.3333, 0.3333, 0.109], ["Si", 0.5, 0.6667, 0.109], ["Si", 0.5, 0.1667, 0.109], ["Si", 0.6667, 0.5, 0.109], ["Si", 0.8333, 0.8333, 0.109], ["Si", 0.6667, 1.0, 0.109], ["Si", 0.8333, 0.3333, 0.109], ["Si", 0.0, 0.6667, 0.109], ["Si", 0.0, 0.1667, 0.109], ["C", 0.1667, 0.6667, 0.1227], ["C", 0.3333, 0.0, 0.1227], ["C", 0.1667, 0.1667, 0.1227], ["C", 0.3333, 0.5, 0.1227], ["C", 0.5, 0.8333, 0.1227], ["C", 0.5, 0.3333, 0.1227], ["C", 0.6667, 0.6667, 0.1227], ["C", 0.8333, 0.0, 0.1227], ["C", 0.6667, 0.1667, 0.1227], ["C", 0.8333, 0.5, 0.1227], ["C", 0.0, 0.8333, 0.1227], ["C", 0.0, 0.3333, 0.1227], ["Si", 0.1667, 0.6667, 0.1635], ["Si", 0.3333, 0.0, 0.1635], ["Si", 0.1667, 0.1667, 0.1635], ["Si", 0.3333, 0.5, 0.1635], ["Si", 0.5, 0.8333, 0.1635], ["Si", 0.5, 0.3333, 0.1635], ["Si", 0.6667, 0.6667, 0.1635], ["Si", 0.8333, 0.0, 0.1635], ["Si", 0.6667, 0.1667, 0.1635], ["Si", 0.8333, 0.5, 0.1635], ["Si", 0.0, 0.8333, 0.1635], ["Si", 0.0, 0.3333, 0.1635], ["C", 1.0, 0.5, 0.177], ["C", 0.1667, 0.8333, 0.177], ["C", 0.0, 0.0, 0.177], ["C", 0.1667, 0.3333, 0.177], ["C", 0.3333, 0.6667, 0.177], ["C", 0.3333, 0.1667, 0.177], ["C", 0.5, 0.5, 0.177], ["C", 0.6667, 0.8333, 0.177], ["C", 0.5, 1.0, 0.177], ["C", 0.6667, 0.3333, 0.177], ["C", 0.8333, 0.6667, 0.177], ["C", 0.8333, 0.1667, 0.177], ["Si", 1.0, 0.5, 0.218], ["Si", 0.1667, 0.8333, 0.218], ["Si", 0.0, 0.0, 0.218], ["Si", 0.1667, 0.3333, 0.218], ["Si", 0.3333, 0.6667, 0.218], ["Si", 0.3333, 0.1667, 0.218], ["Si", 0.5, 0.5, 0.218], ["Si", 0.6667, 0.8333, 0.218], ["Si", 0.5, 1.0, 0.218], ["Si", 0.6667, 0.3333, 0.218], ["Si", 0.8333, 0.6667, 0.218], ["Si", 0.8333, 0.1667, 0.218], ["C", 0.1667, 0.6667, 0.2317], ["C", 0.3333, 0.0, 0.2317], ["C", 0.1667, 0.1667, 0.2317], ["C", 0.3333, 0.5, 0.2317], ["C", 0.5, 0.8333, 0.2317], ["C", 0.5, 0.3333, 0.2317], ["C", 0.6667, 0.6667, 0.2317], ["C", 0.8333, 0.0, 0.2317], ["C", 0.6667, 0.1667, 0.2317], ["C", 0.8333, 0.5, 0.2317], ["C", 0.0, 0.8333, 0.2317], ["C", 0.0, 0.3333, 0.2317], ["H", 0.1667, 0.6667, 0.2549], ["H", 0.3333, 0.0, 0.2549], ["H", 0.1667, 0.1667, 0.2549], ["H", 0.3333, 0.5, 0.2549], ["H", 0.5, 0.8333, 0.2549], ["H", 0.5, 0.3333, 0.2549], ["H", 0.6667, 0.6667, 0.2549], ["H", 0.8333, 0.0, 0.2549], ["H", 0.6667, 0.1667, 0.2549], ["H", 0.8333, 0.5, 0.2549], ["H", 0.0, 0.8333, 0.2549], ["H", 0.0, 0.3333, 0.2549], ["O", 0.2594, 0.7455, 0.9151], ["O", 0.1556, 0.8301, 0.9639], ["O", 0.1908, 0.7906, 0.8485], ["O", 0.3991, 0.3814, 0.8226], ["In", 0.1751, 0.4483, 0.7588], ["In", 0.5765, 0.3509, 0.8152], ["O", 0.8289, 0.6502, 0.9627], ["In", 0.2353, 0.2277, 0.7956], ["La", 0.935, 0.5951, 0.8594], ["O", 0.4945, 0.1446, 0.8323], ["O", 0.3452, 0.5106, 0.911], ["In", 0.365, 0.8406, 0.6533], ["O", 0.067, 0.4784, 0.8915], ["O", 0.9393, 0.8079, 0.7921], ["O", 0.9443, 0.823, 0.8674], ["O", 0.8497, 0.1995, 0.6275], ["O", 0.9497, 0.2991, 0.7527], ["O", 0.6925, 0.2903, 0.7833], ["La", 0.0251, 0.1405, 0.7193], ["O", 0.5236, 0.8199, 0.6804], ["La", 0.1802, 0.8224, 0.7976], ["O", 0.4924, 0.4817, 0.9649], ["O", 0.1212, 0.0602, 0.8248], ["La", 0.3069, 0.6822, 0.8734], ["O", 0.813, 0.322, 0.8516], ["O", 0.9812, 0.5571, 0.8056], ["O", 0.3323, 0.6556, 0.6305], ["O", 0.9649, 0.1298, 0.9063], ["O", 0.5294, 0.9656, 0.8778], ["La", 0.3422, 0.9723, 0.935], ["O", 0.455, 0.8826, 0.8049], ["In", 0.6051, 0.1965, 0.8737], ["O", 0.1767, 0.3365, 0.6294], ["O", 0.1923, 0.5559, 0.7191], ["In", 0.6024, 0.9116, 0.8384], ["O", 0.9974, 0.5058, 0.6292], ["O", 0.3853, 0.4835, 0.6873], ["O", 0.661, 0.7324, 0.7377], ["O", 0.7994, 0.5623, 0.9033], ["O", 0.8801, 0.9401, 0.689], ["In", 0.5389, 0.6513, 0.6595], ["La", 0.76, 0.0221, 0.6592], ["La", 0.2456, 0.0309, 0.8622], ["O", 0.5036, 0.4973, 0.628], ["O", 0.7483, 0.2466, 0.9097], ["La", 0.4952, 0.4673, 0.7327], ["O", 0.6462, 0.3131, 0.9655], ["O", 0.6935, 0.8149, 0.8081], ["O", 0.5459, 0.0396, 0.7403], ["O", 0.2153, 0.1398, 0.6908], ["O", 0.185, 0.8303, 0.6289], ["O", 0.7038, 0.5274, 0.8413], ["In", 0.8989, 0.9103, 0.8322], ["O", 0.2387, 0.7998, 0.7518], ["O", 0.8606, 0.6942, 0.6289], ["La", 0.5674, 0.528, 0.8808], ["O", 0.2441, 0.2844, 0.7504], ["La", 0.8984, 0.2861, 0.8053], ["In", 0.1712, 0.5387, 0.9355], ["O", 0.9403, 0.5119, 0.6873], ["La", 0.3192, 0.0479, 0.7264], ["In", 0.7991, 0.4409, 0.9377], ["O", 0.4499, 0.2517, 0.8879], ["In", 0.5022, 0.6021, 0.8056], ["La", 0.7733, 0.3109, 0.7245], ["In", 0.8118, 0.9007, 0.7689], ["La", 0.0844, 0.9353, 0.6602], ["O", 0.3439, 0.6686, 0.9651], ["O", 0.8404, 0.1766, 0.9658], ["In", 0.8195, 0.7397, 0.7106], ["O", 0.5239, 0.9961, 0.965], ["O", 0.6569, 0.3416, 0.6308], ["In", 0.0828, 0.6759, 0.7183], ["O", 0.9933, 0.4983, 0.9625], ["O", 0.5222, 0.0076, 0.6294], ["O", 0.2789, 0.8592, 0.6914], ["O", 0.323, 0.0861, 0.7788], ["O", 0.3234, 0.1575, 0.9637], ["O", 0.6099, 0.5057, 0.7813], ["O", 0.0423, 0.8486, 0.7141], ["La", 0.4306, 0.3075, 0.663], ["O", 0.1671, 0.005, 0.9089], ["La", 0.7275, 0.0242, 0.9312], ["In", 0.922, 0.2614, 0.8816], ["La", 0.9182, 0.8224, 0.9231], ["In", 0.5178, 0.076, 0.7847], ["La", 0.4436, 0.7859, 0.73], ["O", 0.6592, 0.8177, 0.6281], ["La", 0.205, 0.2263, 0.9298], ["O", 0.4953, 0.6751, 0.8485], ["O", 0.9777, 0.0101, 0.6284], ["O", 0.6652, 0.7517, 0.9093], ["La", 0.1096, 0.4349, 0.6652], ["O", 0.5278, 0.282, 0.7115], ["O", 0.9104, 0.2279, 0.692], ["In", 0.8218, 0.5184, 0.6529], ["O", 0.9955, 0.0046, 0.9619], ["O", 0.6703, 0.8325, 0.9656], ["O", 0.1641, 0.3575, 0.9641], ["O", 0.8543, 0.5658, 0.7381], ["In", 0.8319, 0.5872, 0.782], ["O", 0.1368, 0.3593, 0.8013], ["O", 0.3949, 0.5968, 0.767], ["In", 0.5101, 0.6516, 0.9419], ["O", 0.6857, 0.5821, 0.6806], ["O", 0.3066, 0.1359, 0.6288], ["O", 0.8291, 0.0681, 0.8409]]}, "definitions": "The barrier for holes is the channel's valence edge less the insulator's, and that for electrons is the insulator's conduction edge less the channel's. By our own rule, the glass's valence edge passes over one filled level for every 20 anions, which in oxides usually puts it 0.2 to 0.7 eV under the highest, and with nitrogen can put it further. Its conduction edge passes over up to as many empty levels that are spread over fewer than ten atoms.", "notes_on_the_results": {"why_null": "Most of this design's stacks have no gap, so charge can cross their interfaces and pin the line-up. The mean barriers are left null, as are those of each stack with no gap."}, "run_times": ["r²SCAN and HSE06 on the channel's crystal (8 atoms): 8 s on 16 vCPUs (Intel Xeon).", "melt, quench and vibrations of the glass with PET-MAD, 6 runs (100 atoms): 862 to 1,964 s each on 4 vCPUs (AMD EPYC, Intel Xeon).", "r²SCAN relaxation of the glass in the DFT code, 6 runs (100 atoms): 172 to 938 s each on 16 vCPUs (AMD EPYC, Intel Xeon).", "levels of the glass in the DFT code, once with HSE06 and twice with dielectric-dependent PBE0, 6 runs (100 atoms): 306 to 519 s each on 16 vCPUs (AMD EPYC, Intel Xeon).", "melt and quench of the insulator on the channel with PET-MAD, 10 runs (275 atoms): 646 to 1,618 s each on 16 vCPUs (AMD EPYC, Intel Xeon).", "r²SCAN relaxation of the stack in the DFT code, 10 runs (371 atoms): 220 to 592 s each on 16 vCPUs (AMD EPYC, Intel Xeon)."]}